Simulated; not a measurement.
{"fragment": "H2", "formula": "H2", "covered_by": "H*, 15 in the cell, or 13.5 a nm²", "face": "Mo(321)", "about": "Part of a network of reactions for the thermal atomic layer deposition of Mo on itself. The slab was cut from the crystal at rev-vdW-DF2's lattice (a = 3.149 Å), and is 8.2 Å thick, with its lowest 45% of atoms held. It has narrow (110) terraces, between close-packed steps. In rev-vdW-DF2's tests of this slab with Cl, CO and an adatom, a finer k-mesh than the energies' moved an energy of adsorption by up to 0.02 eV (0.9%), a wider cell (where the site was the same) by 0.010 eV (0.5%), and more held layers by 0.007 eV (0.4%), where the percentages are of those energies' mean size.", "method": "Plane-wave PAW DFT in our DFT code. rev-vdW-DF2 made the structures and vibrations, from starts that learned potentials proposed, and r²SCAN+rVV10, optB88-vdW and RPBE are single points on those structures. optB88-vdW is close kin to rev-vdW-DF2, so their agreement shows little. RPBE has no dispersion, so it binds large fragments too weakly, to the slab and to each other. A star marks what is adsorbed. Energies are electronic, with no zero-point energy unless they say so. PET-MAD ran with D3 dispersion. The slab is Mo66, with its lowest 30 atoms held, in a cell of 1.11 nm² by 25 Å, with a dipole correction. Its k-mesh is 2×2 shifted for structures and 3×3 for energies, which are extrapolated from a Gaussian smearing of 0.2 eV. Each energy had a search for lower electronic states. rev-vdW-DF2's also tested for a magnet, and the other methods have spin only where it found one. In a bond or a structure the slab's atoms are marked (s) and the layer's (l), and z is from the slab's highest atom under the layer alone. Atoms count as bonded within 1.22 times the sum of their covalent radii plus 0.1 Å, and hollows of different stacking aren't told apart. Wavenumbers are with the slab held still, so by the reduced mass the stretch of a bond to one of its atoms is too low, by up to about half where that atom is much the lighter. The layer is held still too, so the stretch of a heavy atom's bond to one of its light atoms can be several times too low. The layer's copies are spectators, and whatever the equation names is added to them. Every structure has that same count, which stay whole on the slab but are arranged anew, and its energy is taken against the layer alone, as its own search arranged it, which needn't be the lowest way. What is added can squeeze the spectators into the rest of a small cell, which can cost more than on a wide face at this coverage. Only a metal atom that is added, bare or in a complex, may bond to spectators, and not if one of its ligands is their like. Any other bond to one counts as another species, and so as another step. Whether such a layer would form, or last at a process's temperature, isn't tested here.", "the_layer_alone_in_rev-vdW-DF2": {"copies_by_their_bonds": {"H to 3 Mo": 12, "H to 2 Mo": 3}}, "known_errors": ["Against 9 binding energies of H, O and small molecules on Ru, Rh and Ir, derived from measurements, the mean absolute error was 0.33 eV (29% of the mean size) in rev-vdW-DF2, 0.49 (43%) in r²SCAN+rVV10, 0.33 (29%) in optB88-vdW and 0.29 (25%) in RPBE. In rev-vdW-DF2, all of them were too strong. RPBE's error is mostly that of NH₃ and two alkanes, which it binds too weakly or not at all. In rev-vdW-DF2, 7 differences between them of over 0.2 eV (0.61 on average) were 25% off, and 100% had the right sign. So rev-vdW-DF2 missed our pass mark (0.2 eV and 25%, with differences under 50% off and 85% right in sign). Trends between faces are barely tested. No measured case had a halogen, a precursor or a large ligand, or was on Mo or a compound.", "That check is of clean faces. Among spectators only two values were checked, water's binding among O on Ru and CO's barrier to burning among O on Rh (with 0.44 of a layer, against the measured 0.5), and the mean absolute error was 0.18 eV (20% of the mean size) in rev-vdW-DF2, 0.33 (37%) in r²SCAN+rVV10, 0.18 (21%) in optB88-vdW and 0.27 (30%) in RPBE. These are too few for a pass.", "A lower arrangement may exist. A fragment that is no step's reactant has seldom had such a start.", "Of 161 random states and tops on covered faces, a search twice as long from another seed found one lower by over 0.1 eV for 29 (18%), by 1.12 eV at most, and only a higher one for 25. It found one for 1 of the 2 that had none.", "In 14 random cases with no spin in the narrower cells, VASP's r²SCAN+rVV10 gave the saddles' heights over their two ends within 0.008 eV of this program's on average (1.0% of their mean size), and 0.04 eV at worst."], "search": "The learned potential PET-MAD relaxed 56 starts, and then 32 changes to the lowest. The starts brought the free molecule down onto the layer or into a hole in it, or took its poses from the clean face, so a lower form may lie behind a barrier. Some were set aside, as it left the surface (4 starts); it broke up (1 start). Another learned potential relaxed the lowest again. DFT relaxed 5 of the proposed structures.", "reaction": "H2(g) → H2*", "its_energy_eV": {"covered": {"rev-vdW-DF2": -0.21, "r²SCAN+rVV10": -0.31, "optB88-vdW": -0.12, "RPBE": 0.05, "range": "0.36 eV, 209% of their mean size (0.19 eV without RPBE)", "signs": "differ, but only by RPBE's"}, "clean": {"rev-vdW-DF2": -0.44, "r²SCAN+rVV10": -0.57, "optB88-vdW": -0.41, "RPBE": -0.27}}, "rise_from_the_clean_face_eV": {"rev-vdW-DF2": 0.23, "r²SCAN+rVV10": 0.26, "optB88-vdW": 0.28, "RPBE": 0.32, "range": "0.09 eV, 33% of their mean size (0.05 eV without RPBE)", "signs": "agree"}, "entrance": "PET-MAD pressed the molecule through the layer onto the slab and lifted it off in several ways, and DFT relaxed only the highest point of the lowest one or two, with the height of its centre held and springs that keep its bonds from stretching far, which can raise it. A point whose layer then moved by over 0.8 Å is passed over, so the easiest way in may be lower. It lay 3.2 Å from the slab, and at -0.03 eV against the free molecule in rev-vdW-DF2. So no clear barrier over the gas was seen, but the potential may hide one further in.", "in_rev-vdW-DF2": {"bonded": "H to 1 Mo (×2)", "bonded_on_the_clean_face": "H to 1 Mo (×2)", "bonds_to_the_slab_Å": {"H1–Mo(s)": [1.95], "H2–Mo(s)": [1.95]}, "own_bonds_Å": {"H1–H2": 0.83}, "bader_charge_e": -0.08, "bader_charges_e": {"H1": -0.04, "H2": -0.04}, "work_function_eV": {"the_layer_alone": 4.94, "with_it": 4.71}, "wavenumbers_cm-1": "250 362 388 816 1369 3001", "to_the_nearest_spectators_Å": ["H1–H(l) 2.12", "H2–H(l) 2.46", "H2–H(l) 2.54"], "structure_Å": "H1 0.00 0.00 1.53; H2 -0.62 0.51 1.32; Mo(s) -0.81 -0.93 0.02; H(l) -0.06 -2.10 1.29; H(l) 0.27 2.36 -0.05; H(l) -2.70 -0.85 0.75"}, "doubts": ["Some of these results are doubtful; see the notes after them."], "notes_on_the_results": {"doubts": ["On PET-MAD 8 of 40 starts of H2* on the clean face broke up, so it may split as it lands. Its state is only the lowest that stayed whole."]}, "run_times": ["a search for a fragment's layers with the learned potential PET-MAD (92 atoms): 1,230 s on 16 vCPUs (AMD EPYC).", "anneals by molecular dynamics, and relaxations with a learned potential, and not DFT (81 atoms): 141 s on one shared H100.", "relaxations with a learned potential, and not DFT, 2 runs (81 to 83 atoms): 1 s each on one shared H100.", "rev-vdW-DF2 relaxation of a slab in our DFT code, 9 runs (81 to 83 atoms): 65 to 690 s each on 16 vCPUs (AMD EPYC, Intel Xeon).", "rev-vdW-DF2 single point on a slab in our DFT code, with a search for lower electronic states, 5 runs (81 to 83 atoms): 35 to 570 s each on 16 vCPUs (AMD EPYC, Intel Xeon).", "a search for a fragment's poses with the learned potential PET-MAD (68 atoms): 191 s on 16 vCPUs (AMD EPYC).", "a search for a fragment's poses among spectators with the learned potential PET-MAD (83 atoms): 527 s on 16 vCPUs (Intel Xeon).", "r²SCAN+rVV10 single point on a slab in our DFT code, with a search for lower electronic states, 3 runs (81 to 83 atoms): 185 to 258 s each on 16 vCPUs (AMD EPYC).", "optB88-vdW single point on a slab in our DFT code, with a search for lower electronic states, 3 runs (81 to 83 atoms): 43 to 67 s each on 16 vCPUs (AMD EPYC, Intel Xeon).", "RPBE single point on a slab in our DFT code, with a search for lower electronic states, 3 runs (81 to 83 atoms): 39 to 105 s each on 16 vCPUs (AMD EPYC, Intel Xeon).", "rev-vdW-DF2 force constants of an adsorbate by finite differences in our DFT code (83 atoms): 191 s on 16 vCPUs (Intel Xeon).", "rev-vdW-DF2 relaxation with a molecule's height held in our DFT code, with the learned potential PET-MAD choosing the steps, 2 runs (83 atoms): 113 to 158 s each on 16 vCPUs (Intel Xeon)."]}